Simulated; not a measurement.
{"formula": "La4Bi2S9", "space_group": "Pnma", "property": "infrared spectrum", "method": {"name": "r²SCAN+rVV10, from the harmonic vibrations at Γ and the Born charges, with the response to a field in r²SCAN", "program": "dft", "known_error": "In our tests of r²SCAN on 200 measured infrared and Raman lines of 41 crystals, half of the frequencies were within 1.6% and nine in ten within 7%, soft ones worst, but no intensity was compared with a measurement."}, "notes": ["By symmetry, the optical modes are 30Ag + 15B1g + 30B2g + 15B3g, seen in Raman spectra alone; 29B1u + 14B2u + 29B3u, seen in infrared spectra alone; and 15Au, seen in neither.", "Only a few kinds of bond are examined in naming a mode's motion, so it may also stretch others.", "The lines are at their harmonic, transverse frequencies. Stability away from Γ wasn't calculated. Intensities are areas, averaged over directions and for a mole of the formula as it's written. A relative one has the largest as 100, and is null where symmetry forbids the line. Brackets give the direction of the field that is absorbed. Only the main shares of the kinetic energy are given.", "The values leave out spin–orbit coupling."], "caution": "Some of these results are doubtful; see the notes after them.", "values": {"infrared_active_lines": 72, "strongest_line_cm-1": 177, "its_intensity_km_per_mol": 1270, "total_intensity_km_per_mol": 10023, "highest_polar_longitudinal_frequency_cm-1": 327, "lines": [{"frequency_cm-1": 23, "symmetry": "Ag", "relative_intensity": null, "raman_active": true, "kinetic_energy": "La 63%, S 26%"}, {"frequency_cm-1": 26, "symmetry": "B3u (∥ a)", "relative_intensity": 0, "raman_active": false, "kinetic_energy": "Bi 56%, La 25%, S 19%"}, {"frequency_cm-1": 26, "symmetry": "Au", "relative_intensity": null, "raman_active": false, "kinetic_energy": "Bi 61%, La 23%, S 17%"}, {"frequency_cm-1": 29, "symmetry": "B3g", "relative_intensity": null, "raman_active": true, "kinetic_energy": "La 60%, S 24%, Bi 16%"}, {"frequency_cm-1": 43, "symmetry": "B1g", "relative_intensity": null, "raman_active": true, "kinetic_energy": "Bi 82%"}, {"frequency_cm-1": 44, "symmetry": "B1u (∥ c)", "relative_intensity": 0, "raman_active": false, "kinetic_energy": "Bi 50%, La 26%, S 25%"}, {"frequency_cm-1": 45, "symmetry": "B2u (∥ b)", "relative_intensity": 0, "raman_active": false, "kinetic_energy": "Bi 81%"}, {"frequency_cm-1": 46, "symmetry": "B3g", "relative_intensity": null, "raman_active": true, "kinetic_energy": "Bi 87%"}, {"frequency_cm-1": 46, "symmetry": "B1u (∥ c)", "relative_intensity": 0, "raman_active": false, "kinetic_energy": "Bi 49%, La 36%, S 15%"}, {"frequency_cm-1": 47, "symmetry": "B3u (∥ a)", "relative_intensity": 0, "raman_active": false, "kinetic_energy": "Bi 75%, La 16%"}, {"frequency_cm-1": 47, "symmetry": "Au", "relative_intensity": null, "raman_active": false, "kinetic_energy": "Bi 91%"}, {"frequency_cm-1": 49, "symmetry": "Ag", "relative_intensity": null, "raman_active": true, "kinetic_energy": "Bi 54%, La 24%, S 21%"}, {"frequency_cm-1": 49, "symmetry": "B2g", "relative_intensity": null, "raman_active": true, "kinetic_energy": "Bi 55%, La 30%, S 16%"}, {"frequency_cm-1": 50, "symmetry": "B2g", "relative_intensity": null, "raman_active": true, "kinetic_energy": "Bi 60%, La 24%, S 16%"}, {"frequency_cm-1": 51, "symmetry": "B1g", "relative_intensity": null, "raman_active": true, "kinetic_energy": "Bi 89%"}, {"frequency_cm-1": 51, "symmetry": "B2u (∥ b)", "relative_intensity": 0, "raman_active": false, "kinetic_energy": "Bi 55%, La 34%"}, {"frequency_cm-1": 53, "symmetry": "B1u (∥ c)", "relative_intensity": 0, "raman_active": false, "kinetic_energy": "Bi 60%, La 28%"}, {"frequency_cm-1": 53, "symmetry": "Ag", "relative_intensity": null, "raman_active": true, "kinetic_energy": "La 55%, Bi 33%"}, {"frequency_cm-1": 54, "symmetry": "B2g", "relative_intensity": null, "raman_active": true, "kinetic_energy": "La 70%, S 19%"}, {"frequency_cm-1": 55, "symmetry": "B3g", "relative_intensity": null, "raman_active": true, "kinetic_energy": "Bi 85%"}, {"frequency_cm-1": 58, "symmetry": "B1u (∥ c)", "relative_intensity": 0, "raman_active": false, "kinetic_energy": "La 66%, Bi 24%"}, {"frequency_cm-1": 59, "symmetry": "B1g", "relative_intensity": null, "raman_active": true, "kinetic_energy": "La 78%, S 20%"}, {"frequency_cm-1": 60, "symmetry": "Au", "relative_intensity": null, "raman_active": false, "kinetic_energy": "La 77%, S 20%"}, {"frequency_cm-1": 63, "symmetry": "Ag", "relative_intensity": null, "raman_active": true, "kinetic_energy": "La 48%, Bi 44%"}, {"frequency_cm-1": 64, "symmetry": "B3u (∥ a)", "relative_intensity": 5, "raman_active": false, "kinetic_energy": "La 51%, Bi 40%"}, {"frequency_cm-1": 64, "symmetry": "B2g", "relative_intensity": null, "raman_active": true, "kinetic_energy": "La 54%, Bi 38%"}, {"frequency_cm-1": 67, "symmetry": "B3u (∥ a)", "relative_intensity": 1, "raman_active": false, "kinetic_energy": "La 69%, S 17%"}, {"frequency_cm-1": 68, "symmetry": "B1g", "relative_intensity": null, "raman_active": true, "kinetic_energy": "La 71%, Bi 18%"}, {"frequency_cm-1": 68, "symmetry": "Au", "relative_intensity": null, "raman_active": false, "kinetic_energy": "La 79%"}, {"frequency_cm-1": 69, "symmetry": "B1u (∥ c)", "relative_intensity": 2, "raman_active": false, "kinetic_energy": "La 65%, Bi 26%"}, {"frequency_cm-1": 69, "symmetry": "Ag", "relative_intensity": null, "raman_active": true, "kinetic_energy": "Bi 50%, La 43%"}, {"frequency_cm-1": 69, "symmetry": "B1g", "relative_intensity": null, "raman_active": true, "kinetic_energy": "La 85%"}, {"frequency_cm-1": 70, "symmetry": "Au", "relative_intensity": null, "raman_active": false, "kinetic_energy": "La 74%, Bi 15%"}, {"frequency_cm-1": 71, "symmetry": "B2g", "relative_intensity": null, "raman_active": true, "kinetic_energy": "La 54%, Bi 37%"}, {"frequency_cm-1": 72, "symmetry": "B3g", "relative_intensity": null, "raman_active": true, "kinetic_energy": "La 84%"}, {"frequency_cm-1": 74, "symmetry": "B2u (∥ b)", "relative_intensity": 1, "raman_active": false, "kinetic_energy": "La 85%"}, {"frequency_cm-1": 78, "symmetry": "Ag", "relative_intensity": null, "raman_active": true, "kinetic_energy": "La 60%, Bi 31%"}, {"frequency_cm-1": 79, "symmetry": "B2u (∥ b)", "relative_intensity": 2, "raman_active": false, "kinetic_energy": "La 83%"}, {"frequency_cm-1": 80, "symmetry": "B3g", "relative_intensity": null, "raman_active": true, "kinetic_energy": "La 93%"}, {"frequency_cm-1": 80, "symmetry": "Au", "relative_intensity": null, "raman_active": false, "kinetic_energy": "La 81%"}, {"frequency_cm-1": 82, "symmetry": "B2g", "relative_intensity": null, "raman_active": true, "kinetic_energy": "Bi 56%, La 37%"}, {"frequency_cm-1": 82, "symmetry": "B3u (∥ a)", "relative_intensity": 3, "raman_active": false, "kinetic_energy": "La 58%, Bi 22%, S 20%"}, {"frequency_cm-1": 82, "symmetry": "B2u (∥ b)", "relative_intensity": 0, "raman_active": false, "kinetic_energy": "La 87%"}, {"frequency_cm-1": 82, "symmetry": "B1g", "relative_intensity": null, "raman_active": true, "kinetic_energy": "La 91%"}, {"frequency_cm-1": 83, "symmetry": "B3g", "relative_intensity": null, "raman_active": true, "kinetic_energy": "La 93%"}, {"frequency_cm-1": 89, "symmetry": "Ag", "relative_intensity": null, "raman_active": true, "kinetic_energy": "Bi 65%, La 19%, S 16%"}, {"frequency_cm-1": 90, "symmetry": "B1u (∥ c)", "relative_intensity": 0, "raman_active": false, "kinetic_energy": "La 64%, Bi 25%"}, {"frequency_cm-1": 92, "symmetry": "B3u (∥ a)", "relative_intensity": 8, "raman_active": false, "kinetic_energy": "Bi 60%, La 25%, S 16%"}, {"frequency_cm-1": 96, "symmetry": "B1u (∥ c)", "relative_intensity": 2, "raman_active": false, "kinetic_energy": "Bi 47%, La 41%"}, {"frequency_cm-1": 97, "symmetry": "B2g", "relative_intensity": null, "raman_active": true, "kinetic_energy": "La 47%, Bi 29%, S 23%"}, {"frequency_cm-1": 104, "symmetry": "Ag", "relative_intensity": null, "raman_active": true, "kinetic_energy": "La 70%, Bi 19%"}, {"frequency_cm-1": 107, "symmetry": "B3u (∥ a)", "relative_intensity": 0, "raman_active": false, "kinetic_energy": "La 75%, Bi 16%"}, {"frequency_cm-1": 110, "symmetry": "Ag", "relative_intensity": null, "raman_active": true, "kinetic_energy": "S 48%, Bi 26%, La 26%"}, {"frequency_cm-1": 111, "symmetry": "B2g", "relative_intensity": null, "raman_active": true, "kinetic_energy": "La 78%"}, {"frequency_cm-1": 112, "symmetry": "B2g", "relative_intensity": null, "raman_active": true, "kinetic_energy": "La 62%, S 27%"}, {"frequency_cm-1": 115, "symmetry": "B3u (∥ a)", "relative_intensity": 6, "raman_active": false, "kinetic_energy": "La 57%, S 25%, Bi 18%"}, {"frequency_cm-1": 116, "symmetry": "B1u (∥ c)", "relative_intensity": 1, "raman_active": false, "kinetic_energy": "La 62%, S 28%"}, {"frequency_cm-1": 120, "symmetry": "Ag", "relative_intensity": null, "raman_active": true, "kinetic_energy": "La 84%"}, {"frequency_cm-1": 121, "symmetry": "B2g", "relative_intensity": null, "raman_active": true, "kinetic_energy": "La 44%, Bi 36%, S 20%"}, {"frequency_cm-1": 121, "symmetry": "B3u (∥ a)", "relative_intensity": 7, "raman_active": false, "kinetic_energy": "La 80%"}, {"frequency_cm-1": 124, "symmetry": "B2g", "relative_intensity": null, "raman_active": true, "kinetic_energy": "La 74%, S 19%"}, {"frequency_cm-1": 127, "symmetry": "B3u (∥ a)", "relative_intensity": 0, "raman_active": false, "kinetic_energy": "La 73%, S 19%"}, {"frequency_cm-1": 128, "symmetry": "B1u (∥ c)", "relative_intensity": 0, "raman_active": false, "kinetic_energy": "La 80%"}, {"frequency_cm-1": 137, "symmetry": "B3u (∥ a)", "relative_intensity": 33, "raman_active": false, "kinetic_energy": "La 51%, S 43%"}, {"frequency_cm-1": 137, "symmetry": "B1u (∥ c)", "relative_intensity": 0, "raman_active": false, "kinetic_energy": "La 54%, S 37%"}, {"frequency_cm-1": 138, "symmetry": "Ag", "relative_intensity": null, "raman_active": true, "kinetic_energy": "La 71%, S 20%"}, {"frequency_cm-1": 140, "symmetry": "B2g", "relative_intensity": null, "raman_active": true, "kinetic_energy": "La 78%"}, {"frequency_cm-1": 140, "symmetry": "B1u (∥ c)", "relative_intensity": 2, "raman_active": false, "kinetic_energy": "La 62%, S 27%"}, {"frequency_cm-1": 141, "symmetry": "Ag", "relative_intensity": null, "raman_active": true, "kinetic_energy": "S 68%, La 29%"}, {"frequency_cm-1": 143, "symmetry": "B3u (∥ a)", "relative_intensity": 4, "raman_active": false, "kinetic_energy": "La 77%"}, {"frequency_cm-1": 145, "symmetry": "B2g", "relative_intensity": null, "raman_active": true, "kinetic_energy": "S 53%, La 34%"}, {"frequency_cm-1": 145, "symmetry": "Ag", "relative_intensity": null, "raman_active": true, "kinetic_energy": "La 45%, S 34%, Bi 21%"}, {"frequency_cm-1": 149, "symmetry": "B1u (∥ c)", "relative_intensity": 14, "raman_active": false, "kinetic_energy": "La 70%, S 28%"}, {"frequency_cm-1": 151, "symmetry": "B3g", "relative_intensity": null, "raman_active": true, "kinetic_energy": "S 94%", "motion": "stretches La–S"}, {"frequency_cm-1": 151, "symmetry": "B2u (∥ b)", "relative_intensity": 0, "raman_active": false, "kinetic_energy": "S 94%", "motion": "stretches La–S"}, {"frequency_cm-1": 151, "symmetry": "Ag", "relative_intensity": null, "raman_active": true, "kinetic_energy": "La 74%, S 19%"}, {"frequency_cm-1": 152, "symmetry": "B3u (∥ a)", "relative_intensity": 5, "raman_active": false, "kinetic_energy": "S 88%", "motion": "stretches Bi–S and La–S"}, {"frequency_cm-1": 153, "symmetry": "B1u (∥ c)", "relative_intensity": 7, "raman_active": false, "kinetic_energy": "S 93%", "motion": "stretches Bi–S and La–S"}, {"frequency_cm-1": 155, "symmetry": "Au", "relative_intensity": null, "raman_active": false, "kinetic_energy": "S 88%", "motion": "stretches La–S"}, {"frequency_cm-1": 155, "symmetry": "B1g", "relative_intensity": null, "raman_active": true, "kinetic_energy": "S 92%", "motion": "stretches La–S"}, {"frequency_cm-1": 157, "symmetry": "Au", "relative_intensity": null, "raman_active": false, "kinetic_energy": "S 87%", "motion": "stretches La–S"}, {"frequency_cm-1": 158, "symmetry": "B2g", "relative_intensity": null, "raman_active": true, "kinetic_energy": "S 67%, La 30%"}, {"frequency_cm-1": 159, "symmetry": "B2u (∥ b)", "relative_intensity": 74, "raman_active": false, "kinetic_energy": "S 89%", "motion": "stretches La–S and Bi–S"}, {"frequency_cm-1": 162, "symmetry": "B1g", "relative_intensity": null, "raman_active": true, "kinetic_energy": "S 83%, La 17%", "motion": "stretches La–S"}, {"frequency_cm-1": 163, "symmetry": "B1u (∥ c)", "relative_intensity": 3, "raman_active": false, "kinetic_energy": "S 87%", "motion": "stretches La–S"}, {"frequency_cm-1": 165, "symmetry": "Ag", "relative_intensity": null, "raman_active": true, "kinetic_energy": "S 89%", "motion": "stretches La–S"}, {"frequency_cm-1": 167, "symmetry": "Au", "relative_intensity": null, "raman_active": false, "kinetic_energy": "S 91%", "motion": "stretches La–S"}, {"frequency_cm-1": 169, "symmetry": "B3u (∥ a)", "relative_intensity": 78, "raman_active": false, "kinetic_energy": "S 82%"}, {"frequency_cm-1": 172, "symmetry": "B3g", "relative_intensity": null, "raman_active": true, "kinetic_energy": "S 84%", "motion": "stretches La–S"}, {"frequency_cm-1": 173, "symmetry": "Ag", "relative_intensity": null, "raman_active": true, "kinetic_energy": "S 79%, La 17%", "motion": "stretches La–S"}, {"frequency_cm-1": 173, "symmetry": "B2g", "relative_intensity": null, "raman_active": true, "kinetic_energy": "S 82%", "motion": "stretches La–S"}, {"frequency_cm-1": 174, "symmetry": "B3u (∥ a)", "relative_intensity": 33, "raman_active": false, "kinetic_energy": "S 85%", "motion": "stretches La–S"}, {"frequency_cm-1": 174, "symmetry": "B1u (∥ c)", "relative_intensity": 84, "raman_active": false, "kinetic_energy": "S 81%, La 17%", "motion": "stretches La–S"}, {"frequency_cm-1": 176, "symmetry": "B1u (∥ c)", "relative_intensity": 73, "raman_active": false, "kinetic_energy": "S 87%", "motion": "stretches La–S"}, {"frequency_cm-1": 176, "symmetry": "B1g", "relative_intensity": null, "raman_active": true, "kinetic_energy": "S 92%", "motion": "stretches La–S and Bi–S"}, {"frequency_cm-1": 177, "symmetry": "B2u (∥ b)", "relative_intensity": 100, "raman_active": false, "kinetic_energy": "S 84%, La 16%", "motion": "stretches La–S"}, {"frequency_cm-1": 177, "symmetry": "B1u (∥ c)", "relative_intensity": 5, "raman_active": false, "kinetic_energy": "S 82%", "motion": "stretches La–S"}, {"frequency_cm-1": 177, "symmetry": "B3g", "relative_intensity": null, "raman_active": true, "kinetic_energy": "S 93%", "motion": "stretches La–S"}, {"frequency_cm-1": 178, "symmetry": "B3u (∥ a)", "relative_intensity": 35, "raman_active": false, "kinetic_energy": "S 88%", "motion": "stretches La–S"}, {"frequency_cm-1": 180, "symmetry": "Au", "relative_intensity": null, "raman_active": false, "kinetic_energy": "S 88%", "motion": "stretches La–S and Bi–S"}, {"frequency_cm-1": 180, "symmetry": "B2u (∥ b)", "relative_intensity": 49, "raman_active": false, "kinetic_energy": "S 89%", "motion": "stretches La–S and Bi–S"}, {"frequency_cm-1": 185, "symmetry": "B2u (∥ b)", "relative_intensity": 25, "raman_active": false, "kinetic_energy": "S 92%", "motion": "stretches La–S"}, {"frequency_cm-1": 187, "symmetry": "B2g", "relative_intensity": null, "raman_active": true, "kinetic_energy": "S 95%", "motion": "stretches La–S"}, {"frequency_cm-1": 188, "symmetry": "B3g", "relative_intensity": null, "raman_active": true, "kinetic_energy": "S 97%", "motion": "stretches La–S"}, {"frequency_cm-1": 189, "symmetry": "Ag", "relative_intensity": null, "raman_active": true, "kinetic_energy": "S 89%"}, {"frequency_cm-1": 191, "symmetry": "B1g", "relative_intensity": null, "raman_active": true, "kinetic_energy": "S 93%", "motion": "stretches La–S"}, {"frequency_cm-1": 191, "symmetry": "Au", "relative_intensity": null, "raman_active": false, "kinetic_energy": "S 89%", "motion": "stretches La–S"}, {"frequency_cm-1": 192, "symmetry": "B3u (∥ a)", "relative_intensity": 12, "raman_active": false, "kinetic_energy": "S 95%", "motion": "stretches La–S"}, {"frequency_cm-1": 193, "symmetry": "B2g", "relative_intensity": null, "raman_active": true, "kinetic_energy": "S 97%", "motion": "stretches La–S"}, {"frequency_cm-1": 194, "symmetry": "B3g", "relative_intensity": null, "raman_active": true, "kinetic_energy": "S 95%", "motion": "stretches La–S"}, {"frequency_cm-1": 194, "symmetry": "B1g", "relative_intensity": null, "raman_active": true, "kinetic_energy": "S 97%", "motion": "stretches La–S"}, {"frequency_cm-1": 195, "symmetry": "Ag", "relative_intensity": null, "raman_active": true, "kinetic_energy": "S 93%", "motion": "stretches La–S"}, {"frequency_cm-1": 196, "symmetry": "Au", "relative_intensity": null, "raman_active": false, "kinetic_energy": "S 96%", "motion": "stretches La–S"}, {"frequency_cm-1": 197, "symmetry": "B2u (∥ b)", "relative_intensity": 17, "raman_active": false, "kinetic_energy": "S 97%", "motion": "stretches La–S"}, {"frequency_cm-1": 198, "symmetry": "B3g", "relative_intensity": null, "raman_active": true, "kinetic_energy": "S 90%", "motion": "stretches La–S"}, {"frequency_cm-1": 199, "symmetry": "Ag", "relative_intensity": null, "raman_active": true, "kinetic_energy": "S 92%", "motion": "stretches La–S"}, {"frequency_cm-1": 200, "symmetry": "B1g", "relative_intensity": null, "raman_active": true, "kinetic_energy": "S 90%", "motion": "stretches La–S"}, {"frequency_cm-1": 201, "symmetry": "B2g", "relative_intensity": null, "raman_active": true, "kinetic_energy": "S 95%", "motion": "stretches La–S"}, {"frequency_cm-1": 201, "symmetry": "B3u (∥ a)", "relative_intensity": 3, "raman_active": false, "kinetic_energy": "S 96%", "motion": "stretches La–S"}, {"frequency_cm-1": 204, "symmetry": "B1u (∥ c)", "relative_intensity": 14, "raman_active": false, "kinetic_energy": "S 91%", "motion": "stretches La–S"}, {"frequency_cm-1": 205, "symmetry": "B2g", "relative_intensity": null, "raman_active": true, "kinetic_energy": "S 94%", "motion": "stretches La–S"}, {"frequency_cm-1": 208, "symmetry": "Ag", "relative_intensity": null, "raman_active": true, "kinetic_energy": "S 93%", "motion": "stretches La–S and Bi–S"}, {"frequency_cm-1": 209, "symmetry": "B3u (∥ a)", "relative_intensity": 19, "raman_active": false, "kinetic_energy": "S 95%", "motion": "stretches La–S"}, {"frequency_cm-1": 211, "symmetry": "B1u (∥ c)", "relative_intensity": 10, "raman_active": false, "kinetic_energy": "S 92%", "motion": "stretches La–S"}, {"frequency_cm-1": 214, "symmetry": "B2g", "relative_intensity": null, "raman_active": true, "kinetic_energy": "S 95%", "motion": "stretches La–S and Bi–S"}, {"frequency_cm-1": 215, "symmetry": "Ag", "relative_intensity": null, "raman_active": true, "kinetic_energy": "S 95%", "motion": "stretches La–S"}, {"frequency_cm-1": 216, "symmetry": "B2u (∥ b)", "relative_intensity": 3, "raman_active": false, "kinetic_energy": "S 92%", "motion": "stretches La–S"}, {"frequency_cm-1": 217, "symmetry": "B3u (∥ a)", "relative_intensity": 3, "raman_active": false, "kinetic_energy": "S 93%", "motion": "stretches La–S"}, {"frequency_cm-1": 217, "symmetry": "B3g", "relative_intensity": null, "raman_active": true, "kinetic_energy": "S 93%", "motion": "stretches La–S"}, {"frequency_cm-1": 217, "symmetry": "Au", "relative_intensity": null, "raman_active": false, "kinetic_energy": "S 94%", "motion": "stretches La–S"}, {"frequency_cm-1": 218, "symmetry": "B1g", "relative_intensity": null, "raman_active": true, "kinetic_energy": "S 93%", "motion": "stretches La–S"}, {"frequency_cm-1": 222, "symmetry": "B2g", "relative_intensity": null, "raman_active": true, "kinetic_energy": "S 97%"}, {"frequency_cm-1": 225, "symmetry": "B1u (∥ c)", "relative_intensity": 9, "raman_active": false, "kinetic_energy": "S 95%", "motion": "stretches La–S"}, {"frequency_cm-1": 226, "symmetry": "B1u (∥ c)", "relative_intensity": 1, "raman_active": false, "kinetic_energy": "S 96%"}, {"frequency_cm-1": 227, "symmetry": "B3u (∥ a)", "relative_intensity": 2, "raman_active": false, "kinetic_energy": "S 95%", "motion": "stretches La–S"}, {"frequency_cm-1": 227, "symmetry": "Ag", "relative_intensity": null, "raman_active": true, "kinetic_energy": "S 98%"}, {"frequency_cm-1": 228, "symmetry": "Au", "relative_intensity": null, "raman_active": false, "kinetic_energy": "S 98%", "motion": "stretches La–S and Bi–S"}, {"frequency_cm-1": 229, "symmetry": "B2u (∥ b)", "relative_intensity": 0, "raman_active": false, "kinetic_energy": "S 98%", "motion": "stretches La–S and Bi–S"}, {"frequency_cm-1": 229, "symmetry": "B2g", "relative_intensity": null, "raman_active": true, "kinetic_energy": "S 97%"}, {"frequency_cm-1": 232, "symmetry": "Ag", "relative_intensity": null, "raman_active": true, "kinetic_energy": "S 94%"}, {"frequency_cm-1": 232, "symmetry": "B3u (∥ a)", "relative_intensity": 3, "raman_active": false, "kinetic_energy": "S 92%"}, {"frequency_cm-1": 235, "symmetry": "B1g", "relative_intensity": null, "raman_active": true, "kinetic_energy": "S 98%", "motion": "stretches La–S and Bi–S"}, {"frequency_cm-1": 235, "symmetry": "B3g", "relative_intensity": null, "raman_active": true, "kinetic_energy": "S 98%", "motion": "stretches La–S and Bi–S"}, {"frequency_cm-1": 237, "symmetry": "B2g", "relative_intensity": null, "raman_active": true, "kinetic_energy": "S 92%"}, {"frequency_cm-1": 239, "symmetry": "B1u (∥ c)", "relative_intensity": 1, "raman_active": false, "kinetic_energy": "S 96%", "motion": "stretches La–S"}, {"frequency_cm-1": 240, "symmetry": "B1g", "relative_intensity": null, "raman_active": true, "kinetic_energy": "S 97%", "motion": "stretches Bi–S"}, {"frequency_cm-1": 240, "symmetry": "B3g", "relative_intensity": null, "raman_active": true, "kinetic_energy": "S 97%", "motion": "stretches Bi–S"}, {"frequency_cm-1": 241, "symmetry": "B2u (∥ b)", "relative_intensity": 3, "raman_active": false, "kinetic_energy": "S 97%", "motion": "stretches Bi–S"}, {"frequency_cm-1": 241, "symmetry": "Au", "relative_intensity": null, "raman_active": false, "kinetic_energy": "S 97%", "motion": "stretches Bi–S"}, {"frequency_cm-1": 245, "symmetry": "B3u (∥ a)", "relative_intensity": 0, "raman_active": false, "kinetic_energy": "S 99%"}, {"frequency_cm-1": 250, "symmetry": "Ag", "relative_intensity": null, "raman_active": true, "kinetic_energy": "S 97%", "motion": "stretches La–S"}, {"frequency_cm-1": 255, "symmetry": "B2g", "relative_intensity": null, "raman_active": true, "kinetic_energy": "S 96%", "motion": "stretches Bi–S and La–S"}, {"frequency_cm-1": 257, "symmetry": "B1u (∥ c)", "relative_intensity": 0, "raman_active": false, "kinetic_energy": "S 95%"}, {"frequency_cm-1": 262, "symmetry": "Ag", "relative_intensity": null, "raman_active": true, "kinetic_energy": "S 98%"}, {"frequency_cm-1": 264, "symmetry": "B1u (∥ c)", "relative_intensity": 0, "raman_active": false, "kinetic_energy": "S 96%", "motion": "stretches La–S and Bi–S"}, {"frequency_cm-1": 265, "symmetry": "B3u (∥ a)", "relative_intensity": 0, "raman_active": false, "kinetic_energy": "S 92%"}, {"frequency_cm-1": 272, "symmetry": "Ag", "relative_intensity": null, "raman_active": true, "kinetic_energy": "S 95%", "motion": "stretches La–S"}, {"frequency_cm-1": 272, "symmetry": "B2g", "relative_intensity": null, "raman_active": true, "kinetic_energy": "S 91%", "motion": "stretches La–S"}, {"frequency_cm-1": 276, "symmetry": "B1u (∥ c)", "relative_intensity": 0, "raman_active": false, "kinetic_energy": "S 88%", "motion": "stretches La–S and Bi–S"}, {"frequency_cm-1": 278, "symmetry": "B1u (∥ c)", "relative_intensity": 1, "raman_active": false, "kinetic_energy": "S 97%", "motion": "stretches La–S"}, {"frequency_cm-1": 278, "symmetry": "B3u (∥ a)", "relative_intensity": 0, "raman_active": false, "kinetic_energy": "S 91%", "motion": "stretches La–S"}, {"frequency_cm-1": 283, "symmetry": "Ag", "relative_intensity": null, "raman_active": true, "kinetic_energy": "S 96%", "motion": "stretches La–S and Bi–S"}, {"frequency_cm-1": 284, "symmetry": "B2g", "relative_intensity": null, "raman_active": true, "kinetic_energy": "S 93%", "motion": "stretches La–S and Bi–S"}, {"frequency_cm-1": 285, "symmetry": "B3u (∥ a)", "relative_intensity": 1, "raman_active": false, "kinetic_energy": "S 91%", "motion": "stretches Bi–S and La–S"}, {"frequency_cm-1": 290, "symmetry": "B1u (∥ c)", "relative_intensity": 3, "raman_active": false, "kinetic_energy": "S 92%", "motion": "stretches Bi–S"}, {"frequency_cm-1": 291, "symmetry": "B2g", "relative_intensity": null, "raman_active": true, "kinetic_energy": "S 90%", "motion": "stretches La–S"}, {"frequency_cm-1": 291, "symmetry": "B3u (∥ a)", "relative_intensity": 0, "raman_active": false, "kinetic_energy": "S 93%", "motion": "stretches La–S and Bi–S"}, {"frequency_cm-1": 300, "symmetry": "B2g", "relative_intensity": null, "raman_active": true, "kinetic_energy": "S 92%", "motion": "stretches Bi–S and La–S"}, {"frequency_cm-1": 300, "symmetry": "Ag", "relative_intensity": null, "raman_active": true, "kinetic_energy": "S 92%", "motion": "stretches Bi–S and La–S"}, {"frequency_cm-1": 303, "symmetry": "Ag", "relative_intensity": null, "raman_active": true, "kinetic_energy": "S 95%", "motion": "stretches La–S and Bi–S"}, {"frequency_cm-1": 304, "symmetry": "B2g", "relative_intensity": null, "raman_active": true, "kinetic_energy": "S 94%", "motion": "stretches La–S and Bi–S"}, {"frequency_cm-1": 305, "symmetry": "B3u (∥ a)", "relative_intensity": 2, "raman_active": false, "kinetic_energy": "S 98%", "motion": "stretches Bi–S and La–S"}, {"frequency_cm-1": 307, "symmetry": "B1u (∥ c)", "relative_intensity": 0, "raman_active": false, "kinetic_energy": "S 97%", "motion": "stretches La–S and Bi–S"}, {"frequency_cm-1": 318, "symmetry": "Ag", "relative_intensity": null, "raman_active": true, "kinetic_energy": "S 93%", "motion": "stretches La–S"}, {"frequency_cm-1": 320, "symmetry": "B1u (∥ c)", "relative_intensity": 6, "raman_active": false, "kinetic_energy": "S 93%", "motion": "stretches La–S"}, {"frequency_cm-1": 321, "symmetry": "B3u (∥ a)", "relative_intensity": 4, "raman_active": false, "kinetic_energy": "S 93%", "motion": "stretches La–S"}, {"frequency_cm-1": 324, "symmetry": "B2g", "relative_intensity": null, "raman_active": true, "kinetic_energy": "S 91%", "motion": "stretches La–S"}]}, "structure": {"cell": {"a": 28.467, "b": 4.025, "c": 12.907}, "sites": [["La", "4c", 0.0509, 0.25, 0.2444], ["La", "4c", 0.1866, 0.25, 0.1124], ["La", "4c", 0.3075, 0.25, 0.9319], ["La", "4c", 0.3206, 0.25, 0.2674], ["Bi", "4c", 0.0606, 0.25, 0.5742], ["Bi", "4c", 0.4344, 0.25, 0.4445], ["S", "4c", 0.1341, 0.25, 0.9013], ["S", "4c", 0.1453, 0.25, 0.322], ["S", "4c", 0.1574, 0.25, 0.598], ["S", "4c", 0.2558, 0.25, 0.7358], ["S", "4c", 0.2687, 0.25, 0.469], ["S", "4c", 0.3881, 0.25, 0.6286], ["S", "4c", 0.4396, 0.25, 0.2115], ["S", "4c", 0.4602, 0.25, 0.9049], ["S", "4c", 0.4987, 0.25, 0.6119]], "relaxed_in": "r²SCAN+rVV10", "starting_structure": "a calculated one from the Materials Project"}, "ground_state": {"method": "r²SCAN+rVV10", "program": "dft", "energy_above_hull_meV_per_atom": 13, "magnetic_order": "none"}, "notes_on_the_results": {"notes": ["The second strongest line, at 174 cm⁻¹, is 84% as strong as the strongest, so a small error could make them change places.", "The Born charges, as means over directions and each element's atoms, are 4.34 for La, 4.84 for Bi and −3.00 for S. A line's dipole needn't follow from the mean Born charges, since their principal values run from 3.41 to 5.45 for Bi and from −3.97 to −1.72 for S.", "The remaining notes are on the crystal's structure and ground state.", "Spin–orbit coupling narrows the gap in r²SCAN+rVV10 little, if at all. In our tests on such compounds of Pb, Bi or Po, that gap was typically 20 to 30% narrower than HSE06's, which may itself be too wide."]}, "run_times": {"this_property": ["r²SCAN+rVV10 finite-difference Γ-point phonons with their ground state (60 atoms, 16 k-points): 21 min on 16 vCPUs (AMD EPYC).", "r²SCAN DFPT permittivity and Born charges with their ground state (60 atoms, 16 k-points, further k-points of its own for the field's response): 2.7 min on 16 vCPUs (AMD EPYC).", "Together these used 6.2 vCPU-hours."]}}